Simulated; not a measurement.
{"formula": "Nb3SiC", "space_group": "Cmcm", "property": "surface energy and work function", "of": {"face": "(1 3 0)", "termination": "Si, with Nb at 0.16 Å beneath it as cut"}, "method": {"name": "r²SCAN on a slab", "program": "dft", "known_error": "In our r²SCAN tests, work functions were 0.2 eV too low on average and up to 0.7 (37 faces of 16 crystals), and five elements' mean surface energies within 21% of measurement; compounds' are untested."}, "notes": ["The surface stress is rough: in our test on one face of a metal, it went from 0.8 to 1.9 N/m with the mesh and the thickness.", "The cut breaks 30.1 Nb–Nb (2.97 to 3.34 Å), 11.7 Nb–Si (2.58 to 3.24 Å) and 6.7 Nb–C (2.23 Å) bonds per nm², for the two new faces together.", "The slab is bare and stoichiometric. A learned potential (PET-OMat) chose its cut and starting positions, from which r²SCAN relaxed it. A reconstruction may have been missed, and no other thickness was tried."], "structure": {"cell": {"a": 3.336, "b": 10.416, "c": 8.289}, "sites": [["Nb", "4c", 0, 0.0565, 0.25], ["Nb", "8f", 0, 0.364, 0.0545], ["Si", "4c", 0, 0.7454, 0.25], ["C", "4a", 0, 0, 0]], "relaxed_in": "r²SCAN", "starting_structure": "a calculated one, made by putting other elements into a structure from the Materials Project or the Crystallography Open Database and relaxing it with the learned potential PET-OMat", "slab": {"atoms": 50, "thickness_A": 12.0, "surface_cell": {"a": 7.22, "b": 8.29, "gamma": 90.0}}}, "values": {"surface_energy_J_per_m2": 1.95, "work_function_eV": 4.33, "tensile_surface_stress_averaged_over_directions_N_per_m": 2.4, "outer_atoms_move_out_from_slab_middle_A": {"Si": 0.06}}, "ground_state": {"method": "r²SCAN", "program": "dft", "energy_above_hull_meV_per_atom": 0, "magnetic_order": "none"}, "run_times": {"this_property": ["The learned potential PET-OMat, first guess at the structure, which DFT may not use (10 atoms): 10 s on 4 vCPUs (AMD EPYC).", "The learned potential PET-OMat, screening and relaxations of candidate slabs, 3 runs (at most 112 atoms): from 42 s (1 face) to 5.3 min (14 faces) on 16 vCPUs (AMD EPYC), summing to 6.8 min.", "r²SCAN relaxation in a fixed cell, 3 runs (cell with vacuum): from 44 s (20 atoms, 121 k-points, 5 steps) to 1.9 min (50 atoms, 25 k-points, 5 steps) on 16 vCPUs (Intel Xeon), summing to 3.4 min.", "r²SCAN single point (50 atoms, 56 k-points, cell with vacuum): 5 s on one H100 GPU.", "r²SCAN single point, 2 runs (10 atoms): 74 s (1,512 k-points) and 77 s (1,360 k-points) on 4 vCPUs (Intel Xeon Platinum 8488C).", "r²SCAN single point, 3 runs: from 42 s (20 atoms, 170 k-points, cell with vacuum) to 71 s (10 atoms, 1,638 k-points) on 16 vCPUs, summing to 3.0 min.", "Together these used 3.7 vCPU-hours and 5 s of an H100.", "These runs were for 3 cuts of its faces together."]}}